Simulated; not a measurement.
{"formula": "Ba2TeSe2", "space_group": "I4/mmm", "property": "phonon spectrum", "method": {"name": "harmonic phonons by finite displacements in r²SCAN+rVV10", "program": "Our DFT code for the forces and phonopy 4.13 for the interpolation, with our own scripts for the force constants and sums", "known_error": "In our tests of r²SCAN, 11 of 136 crystals with a measured structure had an imaginary mode, and in 7 crystals whose lowest mode was at 20i to 73i cm⁻¹, VASP's lay within 9 cm⁻¹ of it."}, "notes": ["The force constants are from frozen waves at 10 distinct wavevectors, on a superlattice that is at least 12 Å across.", "The LO–TO splitting is from Born charges and ε∞ found by perturbation theory in our DFT code with r²SCAN.", "The optical frequencies at Γ are without the shift of the longitudinal modes.", "The zone's boundary is listed only where a wave doubles the cell.", "The dispersion's lines are in the reciprocal axes of the conventional cell, and run from Γ up to the wave that doubles the primitive cell. A point with * is interpolated, which is least sure for the lowest branches, and can make a real mode imaginary. At ζ = 0 the longitudinal modes have their shift for that direction.", "A negative frequency is an imaginary one.", "Wavevectors q are in the reciprocal axes of the conventional cell.", "The values leave out spin–orbit coupling.", "The remaining notes are on the crystal's structure and ground state.", "The gap in r²SCAN+rVV10 is typically 20 to 30% too narrow, by our tests."], "caution": "Some of these results are doubtful; see the notes after them.", "structure": {"cell": {"a": 4.527, "c": 16.624}, "sites": [["Ba", "4e", 0, 0, 0.3676], ["Te", "2a", 0, 0, 0], ["Se", "4e", 0, 0, 0.1709]], "relaxed_in": "r²SCAN+rVV10", "starting_structure": "a calculated one from the Alexandria database"}, "values": {"has_imaginary_modes": true, "most_imaginary_frequency_cm-1": -8, "most_imaginary_at": "q = (0, 0, 1)", "highest_frequency_cm-1": 190, "optical_frequencies_at_gamma_cm-1": [27, 27, 74, 74, 82, 88, 116, 121, 121, 122, 122, 169], "highest_longitudinal_frequency_at_gamma_cm-1": 190, "frequencies_at_zone_boundary_cm-1": {"q = (0, 0, 1)": [-8, -8, 30, 30, 62, 71, 71, 72, 78, 119, 119, 124, 124, 177, 178], "q = (1/2, 1/2, 0)": [37, 54, 56, 66, 66, 70, 71, 92, 95, 127, 129, 130, 133, 134, 165], "q = (1/2, 0, 1/2)": [45, 53, 59, 74, 77, 78, 84, 91, 105, 114, 123, 128, 134, 155, 165]}, "dispersion_cm-1": {"(ζ, 0, 0)": {"ζ = 0": [0, 0, 0, 27, 27, 74, 82, 83, 88, 116, 121, 121, 122, 165, 169], "ζ = 1/4*": [19, 42, 54, 58, 61, 74, 77, 79, 104, 117, 118, 124, 132, 155, 169], "ζ = 1/2": [39, 59, 64, 68, 76, 78, 85, 91, 105, 114, 124, 127, 135, 154, 166], "ζ = 3/4*": [46, 50, 53, 62, 69, 71, 73, 76, 92, 114, 116, 122, 134, 169, 172], "ζ = 1": [-8, -8, 30, 30, 62, 71, 71, 72, 78, 119, 119, 124, 124, 177, 178]}, "(ζ, ζ, 0)": {"ζ = 0": [0, 0, 0, 27, 27, 74, 82, 83, 88, 116, 121, 121, 122, 165, 169], "ζ = 1/8*": [12, 24, 37, 49, 52, 78, 79, 80, 95, 118, 123, 124, 125, 155, 169], "ζ = 1/4": [25, 42, 52, 72, 72, 80, 80, 86, 109, 117, 126, 127, 133, 133, 167], "ζ = 3/8*": [33, 53, 62, 66, 70, 79, 83, 93, 94, 116, 129, 129, 131, 138, 165], "ζ = 1/2": [37, 54, 56, 66, 66, 70, 71, 92, 95, 127, 129, 130, 133, 134, 165]}, "(0, 0, ζ)": {"ζ = 0": [0, 0, 0, 27, 27, 74, 74, 85, 88, 121, 121, 122, 122, 169, 190], "ζ = 1/4*": [-4, -4, 20, 28, 28, 74, 74, 79, 91, 120, 120, 123, 123, 169, 189], "ζ = 1/2": [-7, -7, 29, 29, 40, 72, 73, 73, 92, 120, 120, 124, 124, 170, 186], "ζ = 3/4*": [-8, -8, 29, 29, 57, 66, 71, 71, 86, 119, 119, 124, 124, 173, 182], "ζ = 1": [-8, -8, 30, 30, 62, 71, 71, 72, 78, 119, 119, 124, 124, 177, 178]}}, "density_of_states": {"bin_width_cm-1": 10, "percent_of_modes": [0, 1, 1, 4, 6, 8, 9, 14, 8, 5, 3, 8, 13, 6, 2, 2, 7, 1, 0], "percent_imaginary": "<0.1"}, "mean_frequency_cm-1": null, "zero_point_energy_meV_per_atom": null, "vibrational_entropy_J_per_K_mol_atoms": null, "isochoric_heat_capacity_J_per_K_mol_atoms": null}, "ground_state": {"method": "r²SCAN+rVV10", "program": "our DFT code", "energy_above_hull_meV_per_atom": 30, "magnetic_order": "none"}, "notes_on_the_results": {"notes": ["There are imaginary modes at 2 of the 10 wavevectors that were calculated. The lowest calculated mode is 8i cm⁻¹ at the zone-boundary point q = (0, 0, 1). It has 61% of its kinetic energy on Ba and 39% on Se, and moves the atoms mostly perpendicular to c. So the crystal would probably distort at 0 K, unless zero-point motion prevents it. Heat can make such a structure stable, which harmonic phonons can't show.", "The sums over the modes don't count as values, since they need every mode to be real. With every imaginary mode taken as a real one of the same size, the sums over the zone give a mean frequency of 95 cm⁻¹, a zero-point energy of 17.7 meV per atom, and at 298 K an entropy of 47.0 and a heat capacity of 24.4 J/(K·mol of atoms)."]}, "run_times": {"this_property": ["Our DFT code, r²SCAN+rVV10 single point (5 atoms, 256 k-points): 10 s on 4 vCPUs (AMD EPYC).", "Our DFT code, r²SCAN+rVV10 single point, 37 runs: from 8 s (5 atoms, 256 k-points) to 41 s (20 atoms, 64 k-points) on 16 vCPUs (AMD EPYC), summing to 15 min.", "Our DFT code, r²SCAN DFPT permittivity and Born charges with their ground state (5 atoms, 100 k-points, 600-point k-mesh for the density and further k-points of its own for the field's response): 64 s on 4 vCPUs (AMD EPYC).", "phonopy, phonon spectrum and thermal properties from given force constants (5 atoms): 2 s on 4 vCPUs (AMD EPYC).", "phonopy, phonon density of states from given force constants (5 atoms): 2 s on 4 vCPUs (AMD EPYC).", "phonopy, phonon dispersion from given force constants (5 atoms): 2 s on 4 vCPUs (AMD EPYC).", "Together these used 4.0 vCPU-hours."]}}